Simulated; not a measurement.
{"formula": "YBiO4", "space_group": "P2_1/c", "property": "lattice thermal conductivity", "of": {"temperature_K": 600}, "method": {"name": "the phonons' Boltzmann equation with three-phonon, four-phonon and isotope scattering, and wave-like tunnelling between branches, on forces from r²SCAN", "program": "The DFT code, phono3py 4.13 and FourPhonon 1.3, with our own scripts for the force constants", "known_error": "In our test of r²SCAN near 300 K on 7 crystals with such strongly damped phonons, it was typically a factor of 1.4 from the measured value, and mostly too low."}, "notes": ["The crystal is taken as perfectly ordered, and any mixing of its elements on one kind of site, as in a solid solution, would usually lower the conductivity, and greatly if their masses differ widely.", "The conductivity is a mean over directions, for the perfect lattice as it is at 0 K, whether or not that survives to this temperature.", "The force constants were fitted to the forces in 70 randomly displaced supercells, with Born charges found by perturbation theory with r²SCAN.", "The strongest bonds set the cubic forces' share, which says little of a loosely held atom.", "The carriers' medians are weighted by the heat that each mode carries, and that of the free path needn't be the product of the other two. These medians follow whichever modes still carry the heat, so more scattering can raise them.", "Branches are counted from the lowest at each wavevector.", "The phonons' mesh has 225 wavevectors, and a listed mode's share of the heat is that of all its equivalent wavevectors together. The modes nearest Γ also stand for the longer waves that the mesh misses, so their shares, and those of the lowest frequencies, depend on the mesh. The four-phonon rates are sampled at random, so the lifetime and share of a mode that is scattered mostly that way can be far off.", "Tunnelling between branches is in the conductivity, and is left out of the shares of the heat and of the medians.", "Wavevectors q are in the reciprocal axes of the conventional cell.", "The vibrations are calculated without spin–orbit coupling, which can shift them with such heavy atoms.", "The remaining notes are on the crystal's structure and ground state.", "The gap in r²SCAN is typically 20 to 30% too narrow, by our tests."], "caution": "Some of these results are doubtful; see the notes after them.", "values": {"conductivity_W_per_m_K": 1.6, "conductivity_by_axis_W_per_m_K": {"a": 1.3, "b": 1.6, "c": 1.9}, "principal_conductivities_W_per_m_K": [1.2, 1.6, 2.0], "isotopically_pure_conductivity_W_per_m_K": 1.6, "conductivity_in_100_nm_grains_W_per_m_K": 1.4, "conductivity_by_axis_within_one_100_nm_grain_W_per_m_K": {"a": 1.2, "b": 1.5, "c": 1.6}, "frequency_below_which_heat_is_carried_in_100_nm_grains_cm-1": {"50%": 60, "90%": 317}, "percent_of_heat_by_the_lowest_three_branches_in_100_nm_grains": 61, "lattice_thermal_diffusivity_mm2_per_s": 0.56, "isochoric_heat_capacity_MJ_per_m3_K": 2.9, "heat_carriers": {"median_free_path_nm": 8.4, "median_speed_km_per_s": 2.6, "median_lifetime_ps": 2.8, "percent_of_heat_capacity_that_carries_half_the_heat": 0.57}, "frequency_below_which_heat_is_carried_cm-1": {"50%": 52, "90%": 260}, "percent_of_heat_by_frequency_cm-1": {"0 to 50": 48, "50 to 100": 28, "100 to 150": 9, "150 to 200": 3, "200 to 250": 2, "250 to 300": 2, "300 to 350": 1, "350 to 400": 1, "400 to 450": 1, "450 to 500": 1, "over 500": 4}, "percent_of_heat_by_branch": {"1": 17, "2": 32, "3": 19, "4": 5, "5": 3, "6": 2, "7 to 72": 24}, "modes_that_carry_the_most_heat": [{"branch": 1, "at": "q = (0, 0, 1/5)", "equivalent_wavevectors": 2, "frequency_cm-1": 25, "speed_km_per_s": 3.0, "lifetime_ps": 28, "percent_of_heat": 5.3}, {"branch": 3, "at": "q = (0, 0, 1/5)", "equivalent_wavevectors": 2, "frequency_cm-1": 49, "speed_km_per_s": 5.4, "lifetime_ps": 8.0, "percent_of_heat": 5.1}, {"branch": 2, "at": "q = (0, 1/9, 1/5)", "equivalent_wavevectors": 4, "frequency_cm-1": 36, "speed_km_per_s": 3.1, "lifetime_ps": 14, "percent_of_heat": 4.7}, {"branch": 3, "at": "q = (0, 1/9, 0)", "equivalent_wavevectors": 2, "frequency_cm-1": 39, "speed_km_per_s": 5.5, "lifetime_ps": 7.9, "percent_of_heat": 3.7}, {"branch": 2, "at": "q = (1/5, 1/9, 0)", "equivalent_wavevectors": 4, "frequency_cm-1": 34, "speed_km_per_s": 3.0, "lifetime_ps": 10, "percent_of_heat": 3.3}, {"branch": 2, "at": "q = (1/5, 0, 0)", "equivalent_wavevectors": 2, "frequency_cm-1": 23, "speed_km_per_s": 2.6, "lifetime_ps": 19, "percent_of_heat": 3.0}, {"branch": 3, "at": "q = (1/5, 0, 0)", "equivalent_wavevectors": 2, "frequency_cm-1": 46, "speed_km_per_s": 5.2, "lifetime_ps": 3.9, "percent_of_heat": 2.3}, {"branch": 2, "at": "q = (0, 0, 1/5)", "equivalent_wavevectors": 2, "frequency_cm-1": 27, "speed_km_per_s": 3.0, "lifetime_ps": 11, "percent_of_heat": 2.2}], "heat_capacity_weighted_anharmonic_linewidth_percent_of_frequency": 5.6, "cubic_forces_at_classical_thermal_displacements_percent_of_harmonic": 21, "four_phonon_percent_of_heat_carrying_phonons_scattering": 19, "tunnelling_percent_of_conductivity": 34}, "structure": {"cell": {"a": 7.716, "b": 5.446, "c": 7.712, "beta": 96.36}, "sites": [["Y", "4e", 0.1343, 0.2315, 0.3858], ["Bi", "4e", 0.3389, 0.7275, 0.1795], ["O", "4e", 0.1085, 0.5074, 0.1663], ["O", "4e", 0.1623, 0.0037, 0.112], ["O", "4e", 0.3296, 0.5941, 0.9249], ["O", "4e", 0.419, 0.0986, 0.8215]], "relaxed_in": "r²SCAN", "starting_structure": "a calculated one from the Alexandria database"}, "ground_state": {"method": "r²SCAN", "program": "dft", "energy_above_hull_meV_per_atom": 0, "magnetic_order": "none"}, "notes_on_the_results": {"notes": ["The direction of the lowest principal value lies 14° from a.", "The conductivity would be 17% higher without four-phonon scattering, and 1% lower in the relaxation-time approximation.", "Our own correction for the longest sound waves, which phono3py's mesh samples poorly, gives 12% of the conductivity.", "The grains' walls are taken to scatter every phonon. The conductivity in grains includes 0.55 W/(m K) of tunnelling, which was calculated again with the walls' scattering added to the modes' widths. The values by axis within one grain include tunnelling.", "Tunnelling isn't calculated again for the mean values without four-phonon scattering and with one isotope of each element, but is held at 0.55 W/(m K).", "By the fitted force constants, the lowest optical mode at Γ is 70 cm⁻¹, with 53% of its kinetic energy on Bi, 33% on Y and 14% on O; and the lowest mode of the waves that double the cell, at q = (1/2, 0, 0), is 30 cm⁻¹, moving the atoms mostly along b, with 59% of its kinetic energy on Bi, 21% on Y and 20% on O. Under 40 cm⁻¹ the fit can be off by tens of cm⁻¹, and can hide a weak instability. A mode can be low because its atoms are heavy, so these shares needn't show which atom is held most loosely.", "At 600 K its phonons are strongly damped. Heat then also shifts their frequencies, which is left out, and can change the value by a third or more.", "A separate calculation of its harmonic spectrum, by frozen waves, found no imaginary mode at its own wavevectors."]}, "run_times": {"this_property": ["Drawing of randomly displaced supercells: 2 s on 4 vCPUs (AMD EPYC).", "r²SCAN single point, 74 runs: from 9 s (72 atoms, 6 k-points) to 68 s (120 atoms, 2×2×2 k-mesh) on 16 vCPUs, summing to 29 min.", "r²SCAN DFPT permittivity and Born charges with their ground state (24 atoms, 72 k-points, further k-points of its own for the field's response): 1.9 min on 16 vCPUs (AMD EPYC).", "phono3py and FourPhonon, phonon Boltzmann transport with three-phonon scattering and randomly sampled four-phonon processes, after a fit of force constants to given forces (24 atoms, 225 three-phonon q-points): 7.1 min on 16 vCPUs (AMD EPYC).", "Together these used 10 vCPU-hours."]}}